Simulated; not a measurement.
{"formula": "Y5Ga2Al", "space_group": "I4/mcm", "property": "relaxed structure and formation energy", "method": {"name": "r²SCAN", "program": "dft", "known_error": "On alloys and other crystals with few anions or none in our tests, it missed measured formation enthalpies by 0.05 eV per atom and volumes by 1.5% on average. Its competing phases and elements may have used any of our builds. Put on one zero, their energies agreed within 0.13 meV per atom in nine of ten, but about one magnetic run in fifty ended in another state."}, "notes": ["A learned potential took the relaxation's first steps, and DFT finished it. No distortion of lower symmetry was looked for, except any that an order of spins or orbitals brings, so the crystal may be unstable against one.", "The hull is built from a list of measured and predicted phases of these elements, in the same method. Most of those were relaxed by a learned potential and then loosely by DFT, which in a few left the potential's cell as it was.", "In our tests the cohesive energies of 22 transition metals missed by 0.4 eV per atom on average, and a compound carries its elements' errors in proportion.", "The states at the Fermi level are averaged over about 0.1 eV.", "A label such as Y1 counts that element's sites, in the structure's order.", "The formation energy is relative to hcp Y (ferromagnetic in r²SCAN, unlike the real metal; the moments lower that metal by about 40 meV per Y atom), α-Ga and fcc Al.", "Our list of phases has no other structure of this formula, so none was compared."], "caution": "Some of these results are doubtful; see the notes after them.", "values": {"formation_energy_eV_per_atom": -0.534, "energy_above_hull_meV_per_atom": 0, "cohesive_energy_eV_per_atom": 4.27, "band_gap_eV": 0.0, "states_at_fermi_level_per_eV_per_atom": 0.66, "unenhanced_sommerfeld_coefficient_mJ_per_K2_per_mol_of_atoms": 1.54, "density_g_per_cm3": 4.8, "volume_Å3_per_atom": 26.44, "magnetic_order": "ferromagnetic", "kind_of_order_is_decided_in_this_method": false, "net_moment_μB_per_formula_unit": 0.86, "dimensions_of_bonding": 3, "is_polar": false, "nearest_neighbours_Å": {"Ga–Ga": 2.65, "Y–Ga": 3.06, "Y–Al": 3.23}, "neighbours": {"Y1": "4 Ga at 3.06 Å, 8 Y at 3.53 Å and 2 Al at 3.56 Å", "Y2": "3 Ga at 3.07 Å, 2 Al at 3.23 Å and 11 Y at 3.47 to 4.13 Å", "Ga": "1 Ga at 2.65 Å and 8 Y (2 at 3.06 and 6 at 3.07 Å)", "Al": "10 Y (8 at 3.23 and 2 at 3.56 Å)"}, "lowest_mixture_of_other_formulas": [{"formula": "Y3Ga2", "space_group": "I4/mcm", "share_of_atoms": 0.625, "formation_energy_eV_per_atom": -0.653, "structure_is_from": "the Materials Project"}, {"formula": "Y2Al", "space_group": "Pnma", "share_of_atoms": 0.375, "formation_energy_eV_per_atom": -0.336, "structure_is_from": "the Materials Project"}], "energy_above_that_mixture_meV_per_atom": 0}, "structure": {"cell": {"a": 7.705, "c": 14.249}, "sites": [["Y", "4c", 0, 0, 0], ["Y", "16l", 0.1697, 0.6697, 0.1449], ["Ga", "8h", 0.3783, 0.8783, 0], ["Al", "4a", 0, 0, 0.25]], "relaxed_in": "r²SCAN", "before_relaxation": {"source": "a calculated one from the Alexandria database", "space_group": "I4/mcm", "cell": {"a": 7.7, "c": 14.295}, "sites": [["Y", "4c", 0, 0, 0], ["Y", "16l", 0.1696, 0.6696, 0.1458], ["Ga", "8h", 0.3776, 0.8776, 0], ["Al", "4a", 0, 0, 0.25]]}}, "notes_on_the_results": {"notes": ["The relaxed crystal is itself among the listed phases, one from Alexandria.", "The magnetic order is undecided, since the lowest states are too close to rank with confidence. DFT often gives a metal weak moments that the real one lacks, so this one's may not be real."]}, "run_times": {"relaxation_and_ground_state": ["The learned potential PET-MAD, first guess at the structure, which DFT may not use (16 atoms): 9 s on 4 vCPUs (Intel Xeon).", "r²SCAN single point, 6 runs (16 atoms): from 11 s (75 k-points, light settings) to 87 s (75 k-points, spin-polarised, light settings) on 4 vCPUs (AMD EPYC), summing to 4.3 min.", "r²SCAN single point, 5 runs (16 atoms): from 9 s (245 k-points) to 31 s (245 k-points, spin-polarised) on 16 vCPUs (AMD EPYC), summing to 96 s.", "r²SCAN relaxation (16 atoms, 5×5×5 k-mesh, spin-polarised, 5 steps): 29 s on 16 vCPUs (AMD EPYC).", "r²SCAN single point with band energies (16 atoms, 245 k-points, bands at 70 k-points, spin-polarised): 58 s on 16 vCPUs (AMD EPYC).", "Together these used 67 vCPU-minutes."]}}